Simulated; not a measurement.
{"material": "amorphous SiO₂/largely crystalline HfO₂ with an oxide layer of 50% Tc and 50% Y, at 3.6×10¹⁴ cations/cm²", "family": "thinner and thicker dipole layers between amorphous silica and largely crystalline hafnia", "design": {"dopant": "Tc", "codopant": "Y", "share": 50, "cations": 4}, "added_cations_1e14_per_cm2": {"Tc": 1.81, "Y": 1.81}, "method": "Learned potentials made this structure. NEP89 quenched the two films, and PET-MAD relaxed them, and then, with every mass set to 25 u, melted the middle of the stack at 5000 K, held it at 3200 K for 4.5 ps, cooled it to 1400 K in 9 ps and then to 100 K, and relaxed it. r²SCAN at 500 eV (PAW, Γ point, dipole correction) then relaxed it for up to 12 steps, towards 0.12 eV/Å. Atoms tagged 0 stayed where the potentials put them, and those tagged 2 moved as one body. The undoped stacks' and crystalline oxides' values were calculated beforehand in the DFT code, with the same PAW files. A threshold shift is the vacuum step of a blank, which is the same stack with a layer of HfO₂, less this stack's. In trials with Tc alone, at eight cations a cell, no chain of bonds joined the silica to the hafnia in 8 of 11 cells. The shift of such a cell is that of two separate faces with the oxide between them, and not of a bonded gate stack. The blank's layer has as many cations as this one. What HSE06 adds to the blank is taken from a blank with eight. No cell was tested for whether bonds still join the silica to the hafnia.", "check_against_measurements": "At this dose the method failed its check. With La, Al and Y, mean shifts from the blank were 0.165 V off, where predicting no shift gives 0.166, though the three came out in the measured order. From the stack with no layer, which wasn't the check's zero, they were 0.05 V off. The measured values were interpolated or scaled from other doses, and the other elements and quantities are unchecked at this one. No measured shift was compared for Tc. Measured with Y alone, in other stacks: −0.14 V for 0.1 nm of its oxide, and −0.22 V for 0.7 nm (Zheng et al., IEEE Transactions on Electron Devices, 2022).", "limits": "There is no silicon channel, gate metal or fixed charge, and the layer was put at the interface by hand. The potentials have no explicit long-range electrostatics. PET-MAD's energies favour large dipoles more than r²SCAN's do, so it probably exaggerates differences between layers. The slab's free faces can set its gap. The melt's height is fixed by an assumed volume for each oxide, which the added thickness mostly repeats.", "note": "This is one small glass. Its step scatters from glass to glass by 0.6 to 1.2 V, depending on the layer, so only the mean of many is a prediction. A state's shares are as the DFT code divides it among the atoms, and another division would give other shares.", "zero_of_the_shifts": "The blank only adds HfO₂ to HfO₂, which should shift nothing, yet its vacuum step lies 0.21 ± 0.05 V from that of the stack with no layer, for an unknown cause. So the zero of these shifts is unsure by about that much, and those from the blank were mostly more negative than the measured ones.", "threshold_shift_of_all_cells_V": {"mean": -0.266, "standard_error": 0.083, "cells": 114, "mean_from_the_stack_with_no_layer": -0.044}, "r2SCAN": {"vacuum_step_hafnia_less_silica_eV": -1.754, "slab_gap_eV": 1.317, "highest_filled_state_shares": {"Si": 0.02, "O": 0.96, "Hf": 0.01, "Y": 0.0, "Tc": 0.0}, "lowest_empty_state_shares": {"Si": 0.0, "O": 0.5, "Hf": 0.01, "Y": 0.01, "Tc": 0.48}, "threshold_shift_V": 0.352, "largest_force_left_eV_per_angstrom": 0.091, "dopants": {"Tc": {"effective_coordination_number": 3.79, "oxygen_bond_angstrom": 1.716, "share_of_its_oxygens_on_Si": 0.12, "share_of_its_oxygens_on_Hf": 0.25}, "Y": {"effective_coordination_number": 5.55, "oxygen_bond_angstrom": 2.222, "share_of_its_oxygens_on_Si": 0.09, "share_of_its_oxygens_on_Hf": 0.73}}, "Si_O_Si_bridges": 45, "oxygens_on_one_Si": 6, "O_O_bonds": 0}, "structure_from_the_learned_potentials": {"cell_angstrom": [10.5, 10.5, 29.0], "elements": "Si O O Si Si Si Si O O Si Si O Si O O O O O O Si O O Si O O O O Si O Si O Si O O O O O O Si O O O Si O Si O Si Si O Si O Si Si O O Si O O O O O O O Si O Si O O O O O O O O O Hf Hf Hf O O O Hf O Hf O Hf O Hf Hf Hf O O O Hf O O Hf Hf O O Hf Hf O O O Hf O O Hf O O Hf O O O O O Hf Hf O O Hf O O Hf O O Hf Hf O O O O O O O O O O O Hf O O O Y O O O O O O O O Tc O O Y Tc", "tags": "00011000001101010111011001100101111101110100111110001101111001001010101012121222221222212211211211212121112211121121212211221222211121121121112211111111111111", "positions_angstrom": [[0.76, 0.581, 6.116], [4.452, 4.374, 8.282], [8.65, 3.185, 7.005], [3.719, 3.522, 12.463], [10.068, 5.083, 10.54], [4.683, 7.5, 6.815], [5.706, 1.906, 6.208], [0.191, 9.733, 6.822], [2.17, 0.05, 5.463], [8.631, 1.666, 6.416], [5.859, 8.537, 10.275], [4.431, 7.828, 10.556], [9.533, 9.768, 7.965], [9.002, 3.504, 14.254], [4.379, 6.017, 6.202], [0.967, 4.495, 11.079], [1.183, 1.844, 7.041], [1.064, 0.534, 11.498], [9.092, 4.916, 11.809], [7.726, 1.224, 12.562], [5.341, 3.475, 5.944], [5.606, 9.978, 9.463], [8.312, 4.042, 12.891], [3.704, 10.429, 7.718], [3.813, 7.754, 8.171], [3.762, 10.401, 11.861], [10.202, 6.662, 10.157], [9.352, 4.511, 7.608], [2.787, 3.875, 6.305], [2.111, 5.555, 11.525], [4.206, 8.718, 5.825], [8.739, 2.135, 15.199], [10.135, 10.099, 9.433], [7.529, 2.387, 16.269], [8.279, 1.039, 14.076], [8.802, 0.545, 11.54], [7.197, 1.58, 5.665], [6.133, 8.926, 11.841], [3.625, 3.38, 9.378], [7.253, 5.249, 13.41], [8.646, 0.603, 7.658], [4.102, 3.82, 10.876], [1.56, 3.396, 7.252], [2.054, 3.38, 8.798], [3.186, 7.471, 9.629], [2.933, 4.946, 12.745], [0.65, 7.742, 10.938], [2.414, 0.684, 12.42], [1.806, 8.31, 9.91], [7.62, 7.162, 7.964], [9.89, 1.242, 5.422], [4.726, 0.668, 8.748], [5.176, 10.036, 12.65], [4.697, 7.094, 17.569], [8.622, 8.436, 7.961], [10.172, 10.341, 11.042], [6.904, 7.474, 9.509], [3.911, 1.765, 9.58], [4.674, 3.388, 13.724], [9.582, 4.357, 9.205], [0.354, 4.46, 6.973], [10.226, 8.835, 11.65], [4.675, 0.869, 5.488], [4.265, 4.461, 6.657], [6.188, 0.803, 12.483], [3.661, 10.243, 6.093], [2.786, 5.957, 10.075], [8.454, 5.859, 7.38], [1.432, 6.917, 12.102], [5.608, 1.663, 7.825], [7.65, 2.805, 12.144], [6.298, 7.531, 7.077], [2.24, 10.181, 17.473], [6.592, 1.621, 23.575], [7.875, 4.943, 19.363], [5.154, 1.62, 22.05], [6.245, 1.428, 17.494], [10.409, 5.115, 22.045], [6.266, 10.369, 21.763], [9.036, 5.114, 23.514], [3.74, 6.875, 21.57], [10.404, 1.619, 22.046], [2.219, 6.904, 17.861], [5.151, 8.621, 22.055], [3.738, 10.373, 21.567], [7.739, 10.368, 23.147], [8.998, 3.36, 21.562], [3.508, 6.908, 19.512], [7.742, 6.867, 23.148], [7.742, 3.364, 23.145], [10.275, 10.329, 17.957], [8.765, 5.693, 15.775], [3.78, 8.625, 23.527], [1.072, 5.171, 18.34], [2.364, 1.82, 15.997], [8.992, 6.87, 21.563], [3.496, 0.026, 19.348], [8.821, 10.488, 19.37], [1.34, 8.62, 23.574], [5.145, 3.224, 17.866], [2.489, 6.87, 23.152], [0.954, 1.549, 17.381], [6.275, 3.368, 21.754], [10.113, 1.555, 19.973], [2.375, 5.175, 19.849], [3.622, 3.348, 19.365], [1.025, 3.367, 21.754], [6.597, 5.116, 23.575], [3.378, 0.051, 15.514], [2.849, 5.553, 15.61], [4.878, 5.235, 19.826], [2.491, 3.367, 23.149], [2.628, 3.979, 17.663], [4.717, 7.191, 14.784], [1.018, 6.869, 21.761], [4.966, 8.452, 19.903], [1.016, 10.37, 21.761], [8.819, 6.872, 19.406], [2.487, 10.371, 23.151], [9.032, 8.62, 23.518], [7.713, 1.861, 19.07], [6.297, 8.681, 18.366], [3.782, 1.62, 23.524], [3.747, 3.366, 21.566], [9.087, 3.287, 19.48], [6.267, 6.87, 21.764], [1.345, 5.117, 23.575], [10.403, 8.62, 22.047], [5.158, 5.117, 22.051], [10.244, 5.17, 19.94], [7.356, 7.032, 17.894], [10.198, 8.616, 19.896], [8.988, 10.37, 21.561], [0.007, 3.401, 18.018], [4.805, 1.59, 19.902], [6.592, 8.619, 23.578], [2.36, 1.714, 19.108], [7.713, 8.695, 19.774], [1.339, 1.623, 23.576], [7.442, 10.228, 17.758], [0.942, 8.639, 18.283], [2.199, 0.168, 13.934], [3.786, 5.118, 23.52], [9.032, 1.614, 23.52], [3.961, 3.311, 15.788], [4.891, 10.207, 17.912], [2.681, 2.28, 12.427], [4.769, 9.768, 14.185], [2.636, 8.418, 15.726], [10.076, 1.704, 15.95], [4.918, 1.349, 15.937], [7.21, 7.688, 14.9], [6.006, 5.204, 15.893], [7.311, 6.026, 15.025], [2.409, 8.72, 19.668], [10.259, 6.895, 17.976], [6.206, 5.157, 18.132], [3.606, 7.023, 16.014]]}, "structure_after_r2SCAN": {"cell_angstrom": [10.5, 10.5, 29.0], "elements": "Si O O Si Si Si Si O O Si Si O Si O O O O O O Si O O Si O O O O Si O Si O Si O O O O O O Si O O O Si O Si O Si Si O Si O Si Si O O Si O O O O O O O Si O Si O O O O O O O O O Hf Hf Hf O O O Hf O Hf O Hf O Hf Hf Hf O O O Hf O O Hf Hf O O Hf Hf O O O Hf O O Hf O O Hf O O O O O Hf Hf O O Hf O O Hf O O Hf Hf O O O O O O O O O O O Hf O O O Y O O O O O O O O Tc O O Y Tc", "tags": "00011000001101010111011001100101111101110100111110001101111001001010101012121222221222212211211211212121112211121121212211221222211121121121112211111111111111", "positions_angstrom": [[0.76, 0.581, 6.116], [4.452, 4.374, 8.282], [8.65, 3.185, 7.005], [3.871, 3.594, 12.328], [10.132, 5.185, 10.45], [4.683, 7.5, 6.815], [5.706, 1.906, 6.208], [0.191, 9.733, 6.822], [2.17, 0.05, 5.463], [8.631, 1.666, 6.416], [5.917, 8.544, 10.25], [4.515, 7.803, 10.569], [9.533, 9.768, 7.965], [9.087, 3.752, 14.04], [4.379, 6.017, 6.202], [0.966, 4.53, 11.073], [1.183, 1.844, 7.041], [1.219, 0.57, 11.42], [9.108, 5.187, 11.682], [7.837, 1.404, 12.424], [5.341, 3.475, 5.944], [5.624, 9.966, 9.427], [8.349, 4.232, 12.691], [3.704, 10.429, 7.718], [3.813, 7.754, 8.171], [3.906, 10.436, 11.779], [10.354, 6.744, 10.033], [9.352, 4.511, 7.608], [2.787, 3.875, 6.305], [2.116, 5.579, 11.523], [4.206, 8.718, 5.825], [8.835, 2.432, 15.032], [10.186, 10.111, 9.408], [7.716, 2.79, 16.165], [8.274, 1.312, 13.984], [8.984, 0.695, 11.518], [7.197, 1.58, 5.665], [6.253, 8.98, 11.79], [3.635, 3.374, 9.336], [7.231, 5.42, 13.166], [8.646, 0.603, 7.658], [4.194, 3.898, 10.764], [1.56, 3.396, 7.252], [2.054, 3.38, 8.798], [3.25, 7.499, 9.652], [2.983, 4.938, 12.693], [0.731, 7.806, 10.924], [2.57, 0.735, 12.335], [1.927, 8.404, 9.976], [7.62, 7.162, 7.964], [9.89, 1.242, 5.422], [4.726, 0.668, 8.748], [5.348, 10.157, 12.536], [4.922, 7.38, 17.202], [8.622, 8.436, 7.961], [10.298, 10.41, 11.001], [6.939, 7.457, 9.505], [3.906, 1.765, 9.581], [4.947, 3.55, 13.484], [9.582, 4.357, 9.205], [0.354, 4.46, 6.973], [10.31, 8.908, 11.632], [4.675, 0.869, 5.488], [4.265, 4.461, 6.657], [6.327, 0.924, 12.242], [3.661, 10.243, 6.093], [2.791, 6.002, 10.086], [8.454, 5.859, 7.38], [1.432, 6.934, 12.11], [5.608, 1.663, 7.825], [7.756, 2.968, 11.938], [6.298, 7.531, 7.077], [2.433, 10.482, 17.212], [6.88, 1.91, 23.182], [8.146, 5.228, 18.992], [5.442, 1.908, 21.656], [6.37, 1.732, 17.32], [10.698, 5.404, 21.652], [6.554, 10.657, 21.369], [9.325, 5.402, 23.12], [4.028, 7.164, 21.176], [10.692, 1.908, 21.653], [2.461, 7.183, 17.513], [5.44, 8.91, 21.662], [4.027, 10.662, 21.174], [8.028, 10.657, 22.754], [9.287, 3.648, 21.168], [3.768, 7.19, 19.139], [8.03, 7.156, 22.754], [8.031, 3.653, 22.752], [10.457, 10.556, 17.579], [8.798, 5.895, 15.453], [4.069, 8.914, 23.134], [1.313, 5.468, 17.973], [2.572, 2.104, 15.759], [9.28, 7.158, 21.169], [3.719, 0.28, 18.994], [9.042, 10.775, 19.004], [1.628, 8.909, 23.181], [5.328, 3.566, 17.556], [2.778, 7.158, 22.758], [1.115, 1.812, 17.087], [6.563, 3.656, 21.361], [10.412, 1.836, 19.546], [2.627, 5.468, 19.497], [3.834, 3.661, 19.002], [1.314, 3.656, 21.361], [6.886, 5.404, 23.182], [3.646, 0.34, 15.4], [2.96, 5.859, 15.289], [5.154, 5.546, 19.461], [2.779, 3.656, 22.755], [2.869, 4.301, 17.329], [4.848, 7.451, 14.405], [1.307, 7.158, 21.368], [5.222, 8.773, 19.517], [1.305, 10.659, 21.368], [9.066, 7.158, 19.019], [2.775, 10.659, 22.758], [9.321, 8.908, 23.124], [7.964, 2.131, 18.819], [6.53, 8.957, 17.968], [4.07, 1.909, 23.13], [4.036, 3.655, 21.172], [9.341, 3.568, 19.1], [6.555, 7.159, 21.37], [1.634, 5.406, 23.181], [10.692, 8.909, 21.654], [5.446, 5.406, 21.657], [10.505, 5.463, 19.559], [7.58, 7.31, 17.511], [10.456, 8.874, 19.524], [9.277, 10.659, 21.167], [0.263, 3.704, 17.645], [5.146, 1.809, 19.417], [6.881, 8.907, 23.184], [2.629, 2.006, 18.803], [7.964, 8.966, 19.377], [1.628, 1.912, 23.182], [7.606, 10.558, 17.443], [1.173, 8.905, 17.918], [2.379, 0.26, 13.859], [4.074, 5.407, 23.126], [9.32, 1.903, 23.127], [4.146, 3.628, 15.506], [5.021, 10.407, 17.452], [2.876, 2.324, 12.354], [5.028, 9.998, 14.107], [2.811, 8.696, 15.465], [10.218, 1.98, 15.686], [5.148, 1.706, 15.701], [7.326, 7.952, 14.552], [6.026, 5.505, 15.581], [7.36, 6.292, 14.717], [2.65, 8.98, 19.317], [10.482, 7.173, 17.576], [6.473, 5.407, 17.777], [3.778, 7.297, 15.678]]}, "run_times": ["melt and quench of 2 cells with the learned potential PET-MAD, 64 runs (158 atoms): 2,080 to 5,128 s each on 4 vCPUs (AMD EPYC, Intel Xeon).", "r²SCAN relaxation, 128 runs (158 atoms): 125 to 677 s each on 16 vCPUs (AMD EPYC, Intel Xeon).", "HSE06 single point, 3 runs (158 atoms): 720 to 1,061 s each on 16 vCPUs (AMD EPYC)."]}